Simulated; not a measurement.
{"formula": "Cu2CdGeSe2S2", "space_group": "C2", "property": "point defect", "of": {"defect": "Co on Cu's site"}, "method": {"name": "DD-RSH-CAM supercell at one k-point, with the atoms held where r²SCAN left them after a search in PBEsol, and corrected for its size", "program": "VASP 6.6.1, with our DFT code for the band gap and the permittivities, and pydefect 0.10.1 for the correction", "known_error": "Only four levels of V to Ni in semiconductors were checked, which were 0.5 eV from measured ones on average and up to 1.2."}, "notes": ["Those differ slightly, which adds to the error of any difference between the runs, and can by itself fail a check.", "Charges from +4 to −4 were calculated, in a supercell of 48 atoms whose images lie 10.4 Å apart. There, at one mean-value k-point, away from Γ, VASP relaxed 49 defect structures with PBEsol, and then, with r²SCAN, the best at each charge that the defect held. A relaxation stops, often at its first step in the second functional, once it is predicted to gain under 4 meV more in the first or 8 meV in the second, and that gain is counted. One that runs out of steps may have up to 50 meV left. The size correction (after Kumagai and Oba) uses a static permittivity of 11.2 to 11.5 by axis, from our DFT code's perturbation theory with r²SCAN. That functional gives this crystal a direct gap of only 0.44 eV, so the permittivity is a rough one, from a coarse k-mesh that avoids the points of high symmetry.", "Where Co has a partly filled d or f shell, its levels are less sure, since its structures and spins come from semilocal functionals, and a hybrid too can misplace such a shell.", "Only the nearest neighbours are listed, so longer bonds may be left out.", "The remaining notes are on the crystal's structure and ground state.", "r²SCAN puts Cu's and Ag's filled d levels too high, so such a compound's gap is typically 0.6 to 1.1 eV too narrow, and can close."], "caution": "Some of these results are doubtful; see the notes after them.", "values": {"host_band_gap_eV": 1.64, "stable_charges": [1, 0], "further_charges_may_be_stable": true, "transition_levels": [{"charges": "+1/0", "above_valence_band_eV": null, "below_conduction_band_eV": null}]}, "structure": {"cell": {"a": 12.092, "b": 5.626, "c": 5.64, "beta": 117.02}, "sites": [["Cu", "4c", 0.2505, 0, 0.2798], ["Cd", "2a", 0, 0.4955, 0], ["Ge", "2b", 0, 0.015, 0.5], ["Se", "4c", 0.1381, 0.7775, 0.8663], ["S", "4c", 0.1313, 0.2344, 0.4021]], "relaxed_in": "r²SCAN", "starting_structure": "a calculated one from the Open Quantum Materials Database"}, "ground_state": {"method": "r²SCAN", "program": "our DFT code", "energy_above_hull_meV_per_atom": 12, "magnetic_order": "none"}, "notes_on_the_results": {"notes": ["VASP then ran DD-RSH-CAM on four of the defect's structures and on the perfect cell, with the atoms held. Those are the states that were stable in r²SCAN or might become so, with any other spin that lay lowest in PBEsol but that neither of the two could hold, and the hybrid hasn't tested any other charge. The valence-band top is the perfect cell's highest level, moved by r²SCAN's step from its k-point to the true top, and the gap of 1.6 eV is DD-RSH-CAM's by our DFT code. DD-RSH-CAM's share of exact exchange falls from 100% at short range to 10% at long range, which is the inverse of the crystal's electronic permittivity, and is half way between at 0.4 Å. In our tests DD-RSH-CAM gives Cu₂O its measured gap, but makes those of CuCl, CuBr and CuI 0.5 to 0.8 eV too wide.", "As the Fermi level rises through the gap, the defect's charge goes from +1 to 0. (+1/0) isn't settled: at a charge of 0, a further electron may well be held like the one before it, but this method can't show by how much. It isn't known whether the defect can turn negative.", "Counting from the valence-band top, the study from r²SCAN's energies, in HSE06's gap of 1.2 eV, has (+1/0) at 0.90 eV. That puts (+1/0) 0.30 eV below HSE06's conduction-band bottom.", "At a charge of +1, with three unpaired electrons and 96% of the atoms' spin on one Co, it has 2 S at 2.29 Å and 2 Se at 2.43 Å, where Cu had 2 S at 2.28 Å and 2 Se at 2.44 Å.", "In DD-RSH-CAM some of the charge is in a band at a charge of +2, so that state is left out.", "At a charge of +4, DD-RSH-CAM leaves a force of 1.1 eV/Å, net of any in the perfect cell, on an atom of a localised state that misses being stable by 0.06 eV, so that state might gain up to some tenths of an eV by relaxing.", "These further numbers aren't settled. By DD-RSH-CAM's own states, at +4, +2, +1 and 0, (+1/0) lies 0.75 eV inside the conduction band."]}, "run_times": {"this_property": ["Our DFT code, r²SCAN DFPT permittivity and Born charges with their ground state (8 atoms, 240 k-points, further k-points of its own for the field's response): 2.0 min on 16 vCPUs (AMD EPYC).", "Our DFT code, RPA@r²SCAN dielectric matrix at one q-point with its ground state (8 atoms, 4 k-points, 713 empty bands, 150 eV screening cutoff): 16 s on 16 vCPUs (AMD EPYC).", "Our DFT code, DD-RSH-CAM single point (8 atoms, 5×5×5 k-mesh): 2.5 min on 16 vCPUs (AMD EPYC).", "Our DFT code, DD-RSH-CAM's screened stand-in single point with band energies (8 atoms, 5×5×5 k-mesh, bands at 2 k-points): 4.4 min on 16 vCPUs (AMD EPYC).", "Our DFT code, r²SCAN single point (8 atoms, 60 k-points): 11 s on 4 vCPUs (Intel Xeon 6975P-C).", "Our DFT code, HSE06 single point with band energies (8 atoms, 5×5×5 k-mesh, bands at 2 k-points): 2.0 min on 16 vCPUs (AMD EPYC).", "Our DFT code, r²SCAN single point with band energies (8 atoms, 5×5×5 k-mesh, bands at 4 k-points): 14 s on 4 vCPUs (AMD EPYC).", "Our DFT code, r²SCAN DFPT permittivity and Born charges with their ground state (8 atoms, 48 k-points): 1.8 min on 16 vCPUs (AMD EPYC).", "Our DFT code, r²SCAN DFPT Γ-point phonons with their ground state (8 atoms, 48 k-points): 12 min on 16 vCPUs (AMD EPYC).", "pydefect, finite-size charge corrections, 57 runs: 1 to 3 s each on 4 vCPUs, summing to 2.1 min.", "Its runs, timed or not, include those on the perfect crystal, and the semilocal search for the defect's structures."]}}